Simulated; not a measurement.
{"film": "amorphous Ga–Zn oxide (Ga:Zn = 1:2)", "defect": "two H in an oxygen vacancy", "method": "Plane-wave PAW DFT in VASP 6.6.1, with the potentials In_d, Ga_d_GW, Zn, O and H, at 450 eV, in a periodic amorphous cell of about 72 metal atoms, made self-consistent at the one k-point (¼, ¼, ¼). Each run begins with a rough one in PBEsol, which in a charged cell gives a BRMIX warning, as it starts from neutral atoms. Every run is a single point at a structure that r²SCAN relaxed in our DFT code, in a cell that a learned potential had quenched. A defect's structure is a minimum from a search about one site. It needn't be the lowest there, nor its charge the stable one. The cell has one defect for about 100 O, and a uniform background cancels any charge. Its O are matched to the perfect film's by the least movement, which also names any vacant site, and a distance from the defect is from the nearest of that site and its H. r²SCAN and LAK are meta-GGAs, and HSE06 is a screened hybrid. A shift is a core electron's binding energy, as XPS sees it, less its element's mean in the perfect cell. An initial-state shift has no hole, and is that of the depth of r²SCAN's 1s level, for the metals too. A shift with the hole comes from the cost in total energy of taking an electron from one atom's O 1s, In 3d, Ga 2p or Zn 2p shell and out of the cell, while the valence electrons relax, without spin, and the atoms and the other core electrons are held. That cost less the 1s level's depth is set against its mean over eight O, or two atoms of that metal, drawn at random from the perfect cell, and the difference is added to the initial-state shift. A defect's cell is aligned with the perfect one on the levels of the half of the atoms that lie furthest from the defect. The atoms described are any hydroxyl's O, the nearest metal to any H on metal and, where electrons are trapped, the nearby metal or pair of metals whose spheres gain most s electrons in r²SCAN. Beside an H, those must also match the metals that hold the electrons in our DFT code. If that leaves no O or no metal, the most changed one is added, which is that within 4 Å whose 1s level the defect moves most, up or down. In, Ga and Zn count as bonded to O within 2.65, 2.35 and 2.5 Å, and to H within 2.45, 2.2 and 2.25, and H to O within 1.3.", "film's_making": "The film is modelled by 7 cubic, periodic and stoichiometric cells of 156 atoms, with no surface and no hydrogen of their own. A learned potential cooled each from a melt, at 30 K/ps from 1,900 to 700 K, at no pressure. Most compositions were cooled more slowly, but those like this one then tend to crystallise. 1 more of this film's cells was dropped for beginning to crystallise. r²SCAN relaxed the cells to zero pressure, though a cube keeps a shear stress of about 1 GPa, and aged them: it put a vacancy (neutral, and +2) or a proton at each O, or a hydride beside each metal atom, relaxed, undid that and relaxed again, and kept any form that was over 0.04 eV lower with no O–O or metal–metal bond. A wider search can still find lower ones. A sputtered or ALD film isn't made so, and its structure may differ.", "known_errors": "An initial-state shift can have the wrong sign beside a defect: in our first 450 or so defects, r²SCAN's hole added 0.4 to 1.0 eV at a hydroxyl, and took 0.3 to 1.0 eV from a metal with trapped electrons, 0.2 ± 0.1 from a hydride's metal and 0.1 ± 0.2 from an O beside a vacancy. Beside a charged defect that was alone, with no free carriers, the shifts would be roughly 0.2 eV higher for each positive charge and lower for each negative one, which can be 100% of them, and that isn't added. The few drawn atoms leave the zero of the shifts with a hole unsure by about 0.04 eV, or 8% of a shift of 0.5 eV. In five defects' cells, a cutoff of 600 eV or four k-points moved r²SCAN's shifts by at most 0.01 eV, or 2% of their mean size. Between gases, such shifts were within about 5% of those of PySCF with all electrons, though each metal had only two or three gases. No larger cell was tried, and no second code has repeated a film.", "lab_check": "Against hydroxyls' measured O 1s shifts in eight crystalline hydroxides and oxyhydroxides, r²SCAN's were 14% (0.16 eV) off on average, mostly too small, which passes our bar of 25%. LAK's and HSE06's were 12% off. In amorphous InGaZnO₄, ZnGa₂O₄ and ZnAl₂O₄, seven separations of O 1s from a metal's line, less the same in that metal's own oxide, were 92% (0.23 eV) off in r²SCAN, which misses that bar, though the sources themselves scatter by 0.1 to 0.3 eV. The shifts of metal–metal bonds in GaSe and InSe had the right sign and were 33% too small, but are too few for a test. No shift at a vacancy or a hydride was checked.", "series": "XPS shifts: pairs of H in oxygen vacancies in amorphous Ga–Zn oxide (Ga:Zn = 1:2)", "cell": {"name": "cell 5, site 116", "atoms_with_no_defect": "Ga24 Zn48 O84", "side_Å": 12.67, "film's_density_g/cm³": 5.14}, "charge": "0", "hydrogen_is": "two H on metals", "metals_about_the_vacant_site_in_the_perfect_film": "Ga2Zn", "atoms_within_4_Å_of_the_defect_or_described_below,_by_their_numbers_in_this_cell,_xyz_in_Å": "the vacant site: -0.45 0.39 -0.94; H 155: 0.00 0.00 0.00; H 156: -0.53 1.19 -1.70; Ga 1: -0.90 0.75 -3.15; Ga 13: -1.03 0.24 1.23; Zn 46: 1.20 0.79 -1.04; O 148: 0.20 3.33 -1.16; O 122: 1.89 1.78 -2.75; O 76: -0.04 -0.02 2.75; O 142: 0.19 -0.74 -3.55; O 132: -2.65 0.26 -3.24; O 96: -2.06 -1.48 1.27; O 139: -0.51 2.33 1.58; O 116: 0.61 -2.71 0.74; O 114: 2.16 1.93 0.46; O 103: -0.64 1.86 -4.61; Zn 52: -1.23 -2.73 0.06; O 151: 2.63 -0.49 -1.45; O 130: -2.71 0.99 1.30; Zn 47: 0.69 -1.85 2.48; Ga 20: 0.75 3.18 0.60; Ga 3: -1.26 4.47 -1.33; Ga 6: 1.71 3.62 -2.45; O 84: -1.97 -2.54 -1.81; Zn 35: -3.37 -1.28 -2.27; Zn 33: -0.45 -2.58 -3.00; Zn 68: 1.30 2.17 -4.71; O 90: -2.19 4.38 -2.88; Zn 48: 2.16 -1.06 -3.28; Zn 56: 3.00 1.03 2.11; Zn 59: -1.15 3.87 -4.40; Zn 58: 0.27 1.87 3.39; O 87: -4.20 -0.72 -0.65; O 124: 0.68 4.30 -3.88; Zn 62: -2.36 3.03 1.37", "atoms": [{"line": "O 1s of atom 124", "is": "the most changed O within 4 Å", "neighbours_(and_how_many_O_each_metal_has)": "Ga at 1.89 Å (5 O), Ga at 1.93 Å (5 O), Zn at 1.95 Å (4 O), Zn at 2.38 Å (4 O)", "from_the_defect_Å": 3.98, "in_the_perfect_film": "Ga at 1.87 Å (5 O), Ga at 1.89 Å (5 O), Zn at 1.90 Å (4 O)", "moved_from_there_Å": 0.33, "initial-state_shift_in_r²SCAN_eV": 0.18, "of_which_the_change_from_the_perfect_film_eV": 0.41, "shift_with_the_hole_eV": {"r²SCAN": 0.14, "LAK": 0.14, "HSE06": 0.16}}, {"line": "Ga 2p of atom 13", "is": "the nearest metal to an H on metal", "neighbours": "O at 1.83, 1.84, 2.00 and 2.18 Å; H at 1.63 Å; nearest metal Ga at 2.93 Å", "from_the_defect_Å": 1.63, "in_the_perfect_film": "O at 1.84, 1.88, 1.90, 2.00 and 2.14 Å; nearest metal Zn at 2.73 Å", "moved_from_there_Å": 0.46, "initial-state_shift_in_r²SCAN_eV": 0.31, "of_which_the_change_from_the_perfect_film_eV": 0.11, "shift_with_the_hole_eV": {"r²SCAN": 0.05, "LAK": 0.1, "HSE06": 0.06}}, {"line": "Ga 2p of atom 1", "is": "the nearest metal to an H on metal", "neighbours": "O at 1.82, 1.85 and 1.89 Å; H at 1.55 Å; nearest metal Zn at 2.97 Å", "from_the_defect_Å": 1.55, "in_the_perfect_film": "O at 1.86, 1.86, 1.91 and 1.92 Å; nearest metal Zn at 3.03 Å", "moved_from_there_Å": 0.43, "initial-state_shift_in_r²SCAN_eV": 0.23, "of_which_the_change_from_the_perfect_film_eV": -0.25, "shift_with_the_hole_eV": {"r²SCAN": 0.05, "LAK": 0.06, "HSE06": 0.07}}], "other_atoms_within_4_Å": {"columns": "the atom (and its neighbours), its distance from the defect in Å, its initial-state shift in r²SCAN, and the change in that from the perfect film, in eV", "rows": ["Zn 46 (3 O and 2 H, was 4 O) 1.70 1.19 0.83", "O 148 (Ga3) 2.32 0.28 0.12", "O 122 (GaZn3, was GaZn2) 2.70 0.32 0.36", "O 76 (GaZn3) 2.75 -0.23 -0.13", "O 142 (GaZn3) 2.77 0.46 0.01", "O 132 (Ga2Zn) 2.78 -0.04 0.02", "O 96 (Ga2Zn2) 2.84 -0.09 0.00", "O 139 (Ga2Zn2) 2.86 0.13 0.06", "O 116 (GaZn2) 2.87 0.22 0.14", "O 114 (Ga2Zn2) 2.93 1.07 0.26", "O 103 (GaZn3) 2.98 0.29 -0.13", "Zn 52 (4 O) 3.00 -0.11 0.02", "O 151 (GaZn3) 3.04 0.49 -0.18", "O 130 (Ga2Zn2) 3.17 -0.10 0.06", "Zn 47 (4 O) 3.17 0.20 0.18", "Ga 20 (4 O) 3.30 0.44 0.09", "Ga 3 (4 O) 3.38 -0.08 0.15", "Ga 6 (5 O) 3.39 0.19 0.27", "O 84 (GaZn3) 3.41 0.19 -0.06", "Zn 35 (4 O) 3.61 -0.19 -0.06", "Zn 33 (4 O) 3.61 -0.01 -0.03", "Zn 68 (4 O, was 3 O) 3.66 0.62 -0.33", "O 90 (GaZn2) 3.79 -0.05 0.20", "Zn 48 (4 O) 3.79 0.44 0.00", "Zn 56 (4 O) 3.81 0.10 0.03", "Zn 59 (4 O) 3.85 -0.21 -0.04", "Zn 58 (5 O) 3.88 -0.29 -0.18", "O 87 (GaZn3) 3.92 -0.67 0.02", "Zn 62 (4 O) 4.00 -0.05 -0.03"]}, "initial-state_shifts_in_r²SCAN_of_the_cell's_83_O": {"mean_change_from_the_perfect_film_of_the_16_within_4_Å_eV": 0.07, "greatest_eV": {"here": 1.07, "at_the_same_sites_in_the_perfect_film": 0.82}, "number_over_+0.8_eV": {"here": 1, "at_the_same_sites_in_the_perfect_film": 1}}, "mean_seconds_for_one_hole_on_16_vCPUs,_with_the_last_two_starting_from_r²SCAN's_orbitals": {"the start in PBEsol": 227, "r²SCAN": 269, "LAK": 339, "HSE06": 2627}, "run_times": ["r²SCAN ground state, with core levels and field gradients, in VASP, 2 runs (156 to 157 atoms): 471 to 606 s each on 16 vCPUs (AMD EPYC).", "single points with a core hole in r²SCAN, then LAK, then HSE06, in VASP, 3 runs (157 atoms): 2,742 to 4,492 s each on 16 vCPUs (AMD EPYC, Intel Xeon).", "LAK ground state, with core levels and field gradients, in VASP (157 atoms): 396 s on 16 vCPUs (Intel Xeon).", "HSE06 ground state, with core levels and field gradients, in VASP (157 atoms): 3,000 s on 16 vCPUs (AMD EPYC)."]}